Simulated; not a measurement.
{"property": "migration barrier, by several methods", "host": "HfO2", "host_structure": "polar orthorhombic", "defect": "interstitial As", "charge": -1, "unpaired_electrons": 0, "definition": "The highest point of the lowest path that was found on which the guest can travel without end in at least one direction, counted from the defect's lowest form (a form is a relaxed local minimum), at a fixed charge and spin. As for diffusion in equilibrium, the path needn't pass through that form, though a guest that starts there has to get out of it first. The guest may take a host atom's site while that atom stays beside it (within 3.3 Å for the lowest form, unless the path has a lower one, and about 4.7 Å on the way, or 0.3 Å more in the larger cell). It leaves out the energy to form the defect, and any trapping at others. That path is r²SCAN's, for travel along [1 0 0]. A rough first look in r²SCAN tried the charges +5, +3, +1 and −1. This one was taken as the lowest of those over part of the gap. It needn't be the stable one at a given Fermi level.", "in_every_method": "The structures are r²SCAN's, in fixed supercells on the host's r²SCAN lattice, and the other methods' values are at those. A method shares the doubts of those that it builds on. There is no zero-point, thermal or spin–orbit term, and the two functionals have no added dispersion term. The values are for supercells with no spin polarisation, and a state with opposite moments on two parts of the defect can be lower. A charged cell has a uniform background, and no correction, which would nearly cancel in a barrier.", "check_against_measurements": "The only measured barriers of interstitials in oxides were of H, Li and He in TiO₂, SnO₂ and In₂O₃. The methods agreed far better with each other than with those. The search can miss a lower form or path, which no later method would mend, and a measured barrier can include trapping or be along a harder direction.", "methods": [{"method": "r²SCAN", "program": "dft", "how": "Plane-wave PAW DFT, on the host's r²SCAN lattice, with the supercell fixed and all atoms free. Forms were relaxed from many starts and joined by climbing-image elastic bands, in r²SCAN at 420 eV, in 96 sites with one mean-value k-point. The search then went on from its low forms and hops in 288 sites with the Γ point. In all it took 133 relaxations and 142 bands in r²SCAN. r²SCAN's barrier is from single points on the deciding structures, at 520 eV with one mean-value k-point. Those runs were made earlier, and aren't among the times below.", "known_error": "It missed 5 measured barriers in oxides by 0.42 eV on average (at worst 1.16 too low).", "barrier_eV": 0.56}, {"method": "HSE06", "program": "dft", "how": "r²SCAN's value, plus the change from r²SCAN to HSE06 in self-consistent single points, in 96 sites at 520 eV with one mean-value k-point.", "known_error": "It missed 5 measured barriers in oxides by 0.44 eV on average (at worst 1.17 too low).", "barrier_eV": 0.61}, {"method": "RPA+ on r²SCAN's orbitals", "program": "dft", "how": "r²SCAN's value, plus the change from r²SCAN to exact exchange with random-phase correlation and a local short-range correction, evaluated once on r²SCAN's orbitals. That is for the whole cell of 96 sites at 500 eV, without the cores' correlation, at the one k-point (½, ½, 0).", "known_error": "It missed 5 measured barriers in oxides by 0.47 eV on average (at worst 1.16 too low). Another k-point moved its change by up to 0.24 eV in a test with a small gap, and by 0.03 or less in four others.", "barrier_eV": 0.57, "each_run_with_its_scf": ["33.8 minutes on 60 vCPUs, with 39 GiB", "81.0 minutes on 60 vCPUs, with 39 GiB"]}, {"method": "RPA+ on HSE06's orbitals", "program": "dft", "how": "HSE06's value, plus the change from HSE06 to exact exchange with random-phase correlation and a local short-range correction, evaluated once on HSE06's orbitals. That is for the whole cell of 96 sites at 500 eV, without the cores' correlation, at the one k-point (½, ½, 0).", "known_error": "It missed 5 measured barriers in oxides by 0.47 eV on average (at worst 1.16 too low). Other k-points moved its change by up to 0.05 eV in five hops in Si and Ge.", "barrier_eV": 0.57, "each_run_with_its_scf": ["84.2 minutes on 60 vCPUs, with 61 GiB", "39.0 minutes on 60 vCPUs, with 60 GiB"]}, {"method": "CCSD(T) embedded in RPA+", "program": "dft", "how": "The value in RPA+ on HSE06's orbitals, plus the change when coupled cluster with singles, doubles and perturbative triples replaces it for a region around the defect, in the same cell and at the same k-point. It keeps about 8 to 11 virtual natural orbitals for each occupied one, with an MP2 correction for more. The rest of the crystal stays in RPA+.", "known_error": "It missed 5 measured barriers in oxides by 0.46 eV on average (at worst 1.13 too low). A larger region or more virtual orbitals moved it by up to 0.03 eV in five simple closed-shell hops.", "why_null": "It wasn't run, since a region of whole shells, with all the nearest neighbours of the atoms that change, would have over about 48 occupied orbitals, the limit that was set for these machines' memory.", "barrier_eV": null}], "structures": {"about": "r²SCAN's places in the smaller cell, in Å, of the atoms near the change, at the minimum and then at the saddle, where like atoms are paired by nearness. The saddle needn't lie beside the minimum, so the arrows needn't show a single hop, and an atom's periodic image may be nearer to the guest than the place that is shown.", "unit_cell_ang": [[5.246, 0.0, 0.0], [0.0, 5.03, 0.0], [0.0, 0.0, 5.059]], "supercell_ang": [[10.493, 0.0, 0.0], [5.246, 10.061, 0.0], [5.246, 0.0, 10.118]], "atoms": ["As 0.00 0.00 0.00 → -0.61 -0.38 0.40", "O -1.45 -1.36 2.27 → -1.34 -1.40 2.94", "O 0.28 2.31 -1.36 → 0.64 1.70 -1.03", "Hf 2.37 0.14 0.66 → 1.81 0.51 0.36", "O -0.24 -1.32 -1.30 → -0.54 -1.17 -1.27", "O 2.55 -1.44 -0.48 → 2.43 -1.25 -0.42", "Hf 1.98 2.78 -2.26 → 1.99 2.79 -2.24", "O 3.29 1.58 1.67 → 3.14 1.46 1.57", "Hf -0.95 2.73 0.19 → -0.94 2.67 0.29", "Hf -0.57 0.43 2.76 → -0.53 0.46 3.00", "Hf -3.24 -2.24 2.83 → -3.21 -2.25 2.84", "O 1.29 -0.48 2.41 → 1.28 -0.41 2.34", "O 3.16 1.37 -0.94 → 3.28 1.44 -0.99", "O 3.68 -1.09 1.88 → 3.80 -1.25 2.04", "Hf -1.03 -2.35 0.34 → -0.93 -2.74 0.12", "Hf -0.64 0.52 -2.42 → -0.68 0.48 -2.46", "O 0.57 1.85 1.48 → 0.53 1.95 1.60", "O 0.45 1.81 -3.70 → 0.44 1.88 -3.58", "Hf -0.99 -2.22 5.36 → -1.01 -2.19 5.23", "O -2.74 -1.27 4.64 → -2.87 -1.36 4.86", "O -2.21 -3.64 1.55 → -2.18 -3.62 1.50", "O -0.12 -0.52 4.69 → -0.08 -0.41 4.90", "O -0.13 4.60 -0.33 → -0.10 4.41 -0.46", "O -2.00 -3.62 4.08 → -2.05 -3.70 4.06", "O -2.21 1.37 -1.11 → -2.03 1.41 -1.10", "O -2.76 -1.29 -0.39 → -2.91 -1.49 -0.43", "O 0.47 -3.19 1.53 → 0.47 -3.27 1.49", "O -4.08 -0.53 2.08 → -3.99 -0.55 2.12", "O -2.16 1.42 1.50 → -2.23 1.52 1.59", "O 2.53 3.77 -0.45 → 2.50 3.70 -0.37", "O 1.16 4.51 -2.97 → 1.16 4.51 -2.97", "O 0.63 -3.21 4.08 → 0.62 -3.20 4.02", "O -1.53 3.83 -3.04 → -1.48 3.81 -2.99", "Hf -3.61 0.47 0.21 → -3.49 0.36 0.27", "O 1.14 -0.49 -3.12 → 1.12 -0.47 -3.02", "O 5.09 -0.52 -0.43 → 5.12 -0.51 -0.39", "O -1.97 1.43 4.02 → -2.00 1.42 4.11", "Hf 4.36 -2.35 0.19 → 4.29 -2.25 0.22", "Hf 4.76 0.51 2.81 → 4.67 0.45 2.78", "Hf -0.60 -4.56 2.81 → -0.60 -4.58 2.81"]}, "run_times": ["r²SCAN single point, in the DFT code, 2 runs (97 atoms): 17 to 19 s each on 16 vCPUs (AMD EPYC).", "HSE06 single point, in the DFT code, 2 runs (97 atoms): 99 to 114 s each on 16 vCPUs (AMD EPYC).", "RPA+ single point on r²SCAN's orbitals, in the DFT code, 2 runs (97 atoms): 2,029 to 4,864 s each on 60 vCPUs (AMD EPYC, Intel Xeon).", "RPA+ single point on HSE06's orbitals, in the DFT code, 2 runs (97 atoms): 2,344 to 5,056 s each on 60 vCPUs (AMD EPYC, Intel Xeon)."]}